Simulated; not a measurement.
{"formula": "Mg2CdSeS2", "space_group": "Cmc2_1", "property": "point defect", "of": {"defect": "Se on S's site"}, "method": {"name": "r²SCAN+rVV10 supercell at one k-point, searched from several starting structures in PBEsol, corrected for its size, and set against HSE06's band edges", "program": "VASP 6.6.1, with our DFT code for the band edges and the permittivity, and pydefect 0.10.1 for the correction", "known_error": "This sort of defect wasn't checked systematically, but donors' levels deeper than 0.1 eV were 0.4 eV from measured ones on average, and anion vacancies' 0.6 eV; formation energies were 0.5 eV off for Schottky and Frenkel pairs, nearly all in halides, and a like calculation of neutral oxygen vacancies was 0.8 eV off."}, "notes": ["Charges from +2 to −2 were calculated, in a supercell of 48 atoms whose images lie 9.7 Å apart. There, at one mean-value k-point, away from Γ, VASP relaxed 15 defect structures with PBEsol, and then, with r²SCAN+rVV10, the best at each charge that the defect held. A relaxation stops, often at its first step in the second functional, once it is predicted to gain under 4 meV more in the first or 8 meV in the second, and that gain is counted. One that runs out of steps may have up to 50 meV left. The size correction (after Kumagai and Oba) uses a static permittivity of 7.0 to 7.7 by axis.", "An electron that might trap itself beside it wasn't sought. Only the nearest neighbours are listed, so longer bonds may be left out. HSE06 often makes so wide a gap too narrow, by a few tenths of an eV or, in the widest, by over 2 eV, so levels may lie further from one edge or both than is given, and one just inside the true gap may be missed. The edges' error also passes into the formation energies of charged states, and of those with a shallow or localised carrier.", "The remaining notes are on the crystal's structure and ground state.", "The gap in r²SCAN+rVV10 is typically 20 to 30% too narrow, by our tests."], "caution": "Some of these results are doubtful; see the notes after them.", "values": {"host_band_gap_eV": 3.44, "stable_charges": [0], "transition_levels": [], "formation_energy_with_fermi_level_at_valence_band_top_eV": {"0": -0.1}, "formation_energy_with_fermi_level_in_mid_gap_eV": -0.1, "growth_for_these_energies": {"favours_the_defect": "most", "chemical_potentials_from_elements_at_0_K_eV": {"Se": -0.07, "S": -0.52}, "in_equilibrium_with": ["the phases into which the crystal would decompose, in its place", "solid MgS from the Materials Project", "solid MgSe from the Materials Project"]}, "opposite_growth": {"chemical_potentials_from_elements_at_0_K_eV": {"Se": 0.0, "S": -0.12}, "in_equilibrium_with": ["the phases into which the crystal would decompose, in its place", "solid CdSe from the Materials Project", "solid CdS from the Materials Project"], "adds_to_formation_energy_eV": 0.33}}, "structure": {"cell": {"a": 12.379, "b": 7.112, "c": 6.644}, "sites": [["Mg", "8b", 0.1739, 0.1601, 0], ["Cd", "4a", 0, 0.3201, 0.4829], ["Se", "4a", 0, 0.3205, 0.8823], ["S", "8b", 0.1735, 0.1604, 0.3684]], "relaxed_in": "r²SCAN+rVV10", "starting_structure": "a calculated one from the Alexandria database"}, "ground_state": {"method": "r²SCAN+rVV10", "program": "our DFT code", "energy_above_hull_meV_per_atom": 59, "magnetic_order": "none"}, "notes_on_the_results": {"notes": ["Aligned by the mean electrostatic potential, HSE06's valence-band top lies 0.37 eV below r²SCAN+rVV10's, and its conduction-band bottom 0.14 eV above r²SCAN+rVV10's, whose gap is 2.92 eV with the supercell's settings. Unless it is said below, a deep level stays put while those edges move, so its depth changes by that edge's shift.", "At a charge of 0, it has 3 Mg at 2.54 Å and 1 Cd at 2.63 Å, where S had 3 Mg at 2.44 Å and 1 Cd at 2.55 Å. At a charge of +1 the defect has the localised hole. 70% of its orbital is on one Se, with 7% on another Se nearby. The first Se's 2 bonds to Mg, of 2.55 Å, lengthen by 0.07 Å, and its 2 bonds to Cd, of 2.65 Å, lengthen by between 0.04 and 0.76 Å. The Se moves 0.31 Å relative to those neighbours.", "These energies put the crystal 59 meV per atom above its competing phases of other formulas, so it is taken as level with them, which narrows the chemical potentials' range or fixes them.", "The following capture's numbers are only for information, and aren't settled, since the energy of one of its two charges isn't. At a charge of +1 the defect can capture an electron from the conduction-band bottom, which frees 3.10 eV. The atoms then move, by 7.2 amu^½ Å in mass-weighted distance, and give 0.90 eV to phonons, so the emission peaks at 2.20 eV. Of that relaxation, 0.14 eV is the correction for the cell's size, mostly for the ions' polarisation beyond it. The motion and its forces are only those within the cell. By the forces that set off that motion, the phonons' mean energy is 20 meV, and so the Huang–Rhys factor is 45. That makes the band 0.31 eV wide at half its height in the cold, and 0.52 eV at 300 K. The two states' parabolas cross 1.3 eV up, which is the classical barrier to capture without light. Any error in HSE06's gap passes into these energies.", "A hole traps itself beside it by 0.34 eV, and in the perfect crystal by 0.27 eV, so the defect hardly binds it, and the energy and levels at a charge of +1 aren't counted.", "These numbers aren't settled, and are only for information. With the Fermi level at the valence-band top, the formation energy came out at 0.77 eV at a charge of +2 and −0.44 eV at +1. A localised carrier's energy is from an orbital of the distorted cell without it, and moves with its band edge from r²SCAN to HSE06. Counted from the valence-band top, the runs put the level (+1/0) at 0.34 eV.", "No growth is in equilibrium with so unstable a crystal. Its own atoms' chemical potentials are on average 0.06 eV higher than those that are used, and one element's may be many times that, which would shift the formation energies, but not the levels."]}, "run_times": {"this_property": ["Our DFT code, r²SCAN single point, 2 runs (12 atoms): 8 s (36 k-points) and 43 s (128 k-points) on 4 vCPUs.", "Our DFT code, r²SCAN single point with band energies, 3 runs (12 atoms): from 18 s (36 k-points, bands at 4 k-points) to 36 s (36 k-points, bands at 63 k-points) on 4 vCPUs (Intel Xeon), summing to 77 s.", "Our DFT code, HSE06 single point with band energies (12 atoms, 36 k-points, bands at 1 k-point): 70 s on 16 vCPUs (Intel Xeon).", "Our DFT code, r²SCAN DFPT Γ-point phonons, permittivity and Born charges with their ground state (12 atoms, 72 k-points, further k-points of its own for the field's response): 35 s on 16 vCPUs (AMD EPYC).", "pydefect, finite-size charge corrections, 20 runs: 2 to 6 s each on 4 vCPUs, summing to 59 s.", "Its runs, timed or not, include those on the perfect crystal, and any on an element, but not those behind its hull of competing phases."]}}